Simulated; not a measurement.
{"fragment": "CH3O", "formula": "CH3O", "face": "HfN(100)", "about": "Part of a network of reactions for the thermal atomic layer deposition of HfN on itself. The slab was cut from the crystal at rev-vdW-DF2's lattice (a = 4.529 Å), and is 6.9 Å thick, with its lowest 50% of atoms held and Hf and N outermost. In rev-vdW-DF2 it had the lowest surface energy of 6 endings with the film's own formula, of 6 low-index faces that aren't polar, each in its smallest cell. In rev-vdW-DF2's tests of this slab with Cl, CO and an adatom, a finer k-mesh than the energies' moved an energy of adsorption by up to 0.02 eV (1.1%), a wider cell (where the site was the same) by 0.01 eV (0.6%), and more held layers by 0.07 eV (3.0%), where the percentages are of those energies' mean size. Its low work function can bring the program's warning of density in the vacuum, but 7.5 Å more vacuum moved the energies of NH₃, NH₂ and Br by at most 0.001 eV (0.1% of their binding). Vibrations are taken on a rigid slab, so by the reduced mass the stretch of a bond to one of its N, other than H's, can be a quarter or more too low.", "method": "Plane-wave PAW DFT. rev-vdW-DF2 made the structures and vibrations, from starts that learned potentials proposed, and r²SCAN+rVV10, optB88-vdW and RPBE are single points on those structures. optB88-vdW is close kin to rev-vdW-DF2, so their agreement shows little, and RPBE has no dispersion, so it binds large fragments too weakly. A star marks what is adsorbed. Each fragment is alone in its cell on a clean face, where a film that grows is crowded and rough. Energies are electronic, with no zero-point energy unless they say so. The slab is Hf40N40, with its lowest 40 atoms held, in a cell of 1.03 nm² by 25 Å, with a dipole correction. Its k-mesh is 2×2 shifted for structures and 3×3 for energies, which are extrapolated from a Gaussian smearing of 0.2 eV. Each energy had a search for lower electronic states. rev-vdW-DF2's also tested for a magnet, and the other methods have spin only where it found one. Free molecules and solids were relaxed in rev-vdW-DF2 too, in cells and meshes of their own, and each method has one cutoff for them and the slab. Atoms count as bonded within 1.22 times the sum of their covalent radii plus 0.1 Å, and hollows of different stacking aren't told apart. Wavenumbers are with the slab held still, so by the reduced mass the stretch of a bond to one of its atoms is too low, by up to about half where that atom is much the lighter.", "search": "The learned potential PET-MAD relaxed 40 starts, which were made by docking it at random sites. It then tried 16 changes to the lowest. Another learned potential relaxed 96 more starts. DFT relaxed 5 of the proposed structures.", "known_errors": ["Against 9 binding energies of H, O and small molecules on Ru, Rh and Ir, derived from measurements, the mean absolute error was 0.33 eV (29% of the mean size) in rev-vdW-DF2, 0.49 (43%) in r²SCAN+rVV10, 0.33 (29%) in optB88-vdW and 0.29 (25%) in RPBE. In rev-vdW-DF2, all of them were too strong. RPBE's error is mostly that of NH₃ and two alkanes, which it binds too weakly or not at all. In rev-vdW-DF2, 7 differences between them of over 0.2 eV (0.61 on average) were 25% off, and 100% had the right sign. So rev-vdW-DF2 missed our pass mark (0.2 eV and 25%, with differences under 50% off and 85% right in sign). Trends between faces are barely tested. No measured case had a halogen, a precursor or a large ligand, or was on Mo or a compound.", "A random 75 early fragments were searched again, about three times as hard and from another seed. In rev-vdW-DF2 that found a state over 0.1 eV lower (3% of a mean formation energy) in 6 of them, by at most 0.8 eV. The larger ones among them had had about 50 to 65 starts on PET-MAD, where later ones have 112."], "formation_energy_eV": {"reaction": "CH4(g) + H2O(g) → CH3O* + 1.5 H2(g)", "rev-vdW-DF2": -0.74, "r²SCAN+rVV10": -0.89, "optB88-vdW": -0.93, "RPBE": -0.25, "range": "0.68 eV, 97% of their mean size (0.19 eV without RPBE)", "signs": "agree"}, "in_rev-vdW-DF2": {"bonded": "O to 1 Hf", "bonds_to_the_slab_Å": {"O5–Hf(s)": [1.97]}, "own_bonds_Å": {"C1–H2": 1.1, "C1–H3": 1.11, "C1–H4": 1.11, "C1–O5": 1.39}, "bader_charge_e": -0.68, "bader_charges_e": {"C1": 0.57, "H2": -0.0, "H3": -0.03, "H4": -0.03, "O5": -1.19}, "work_function_eV": {"clean": 2.87, "with_it": 2.96}, "d_band_centre_of_the_bonded_atoms_when_clean_eV": 1.44, "largest_move_of_a_slab_atom_Å": 0.3, "wavenumbers_cm-1": "39 45 53 165 170 436 1113 1131 1145 1420 1435 1439 2838 2872 2927", "structure_Å": "C1 0.00 0.00 3.17; H2 0.15 -0.49 4.15; H3 0.66 0.89 3.14; H4 -1.05 0.36 3.13; O5 0.28 -0.88 2.12; Hf(s) 0.31 -0.98 0.16"}, "run_times": ["a search for a fragment's poses with the learned potential PET-MAD (85 atoms): 92 s on 16 vCPUs (Intel Xeon).", "relaxations with a learned potential, and not DFT (85 atoms): 8 s on one shared H100.", "rev-vdW-DF2 relaxation of a slab, 6 runs (80 to 85 atoms): 41 to 207 s each on 16 vCPUs (AMD EPYC, Intel Xeon).", "rev-vdW-DF2 single point on a slab, with a search for lower electronic states, 3 runs (80 to 85 atoms): 50 to 641 s each on 16 vCPUs (AMD EPYC, Intel Xeon).", "r²SCAN+rVV10 single point on a slab, with a search for lower electronic states, 2 runs (80 to 85 atoms): 185 to 357 s each on 16 vCPUs (AMD EPYC).", "optB88-vdW single point on a slab, with a search for lower electronic states, 2 runs (80 to 85 atoms): 68 to 106 s each on 16 vCPUs (AMD EPYC).", "RPBE single point on a slab, with a search for lower electronic states, 2 runs (80 to 85 atoms): 60 to 76 s each on 16 vCPUs (AMD EPYC).", "rev-vdW-DF2 force constants of an adsorbate by finite differences in the DFT code (85 atoms): 520 s on 16 vCPUs (AMD EPYC)."]}